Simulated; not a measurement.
{"formula": "AcGa", "space_group": "Cmcm", "property": "optical response and colour of a metal", "method": {"name": "r²SCAN", "program": "dft", "known_error": "In our tests on 21 metals, its reflectance near 633 nm missed the measured one by 4 percentage points in the median, but by 19 to 28 in copper, TiN and AuAl₂, and in an earlier test by 38 in VN."}, "notes": ["The spectrum is that of independent particles, without local fields or spin–orbit coupling. The free electrons' damping isn't calculated, but taken as 0.1 eV. The transitions between bands are smeared by 0.1 eV, and their lifetimes, which would smooth peaks and dips, are left out.", "A reflectance is a flat surface's at normal incidence, and the colour is that of its mirror reflection in daylight. They and ε are means over polarisations. The film is free-standing and has that mean ε, and the sunlight is AM1.5G. The sphere is far smaller than the wavelength, and a value for a range is a mean over photon energy. The dip is the lowest clear local minimum from 390 to 750 nm, and its place is only rough.", "The lowest plasmon is taken as the first energy at which ε₁ rises through zero with an ε₂ under 2, or under 5 if that zero is sharp. The strongest peak of energy loss can lie far higher. Over 8 eV ε₁ often grazes zero, so the plasmon can be many eV wide, and another zero could have counted. Its energy hasn't been tested against measurement."], "structure": {"cell": {"a": 4.781, "b": 11.926, "c": 4.352}, "sites": [["Ac", "4c", 0, 0.1394, 0.25], ["Ga", "4c", 0, 0.435, 0.25]], "relaxed_in": "r²SCAN", "starting_structure": "a guess, made by putting other elements into another crystal's structure, and relaxing or resizing it with learned potentials"}, "values": {"unscreened_plasma_energy_of_free_electrons_eV": 2.45, "least_unscreened_plasma_energy_over_polarisations_eV": 2.24, "polarisation_of_plasmon_and_onset": "along c", "lowest_plasmon_eV": 11.23, "interband_onset_eV": null, "reflectance_percent": {"450 nm": 55, "550 nm": 51, "633 nm": 51, "650 nm": 51}, "permittivity_at_633_nm": {"ε1": 4.8, "ε2": 21}, "dip_in_reflectance": {"wavelength_nm": 400, "reflectance_percent": 48}, "interband_ε2": {"0.5 eV": 43, "0.75 eV": 45, "1 eV": 34, "1.25 eV": 23, "1.5 eV": 19, "2 eV": 21, "3 eV": 13, "5 eV": 4.5}, "colour_CIELAB": {"L*": 77, "a*": 1, "b*": -2, "C*": 3}, "sunlight_absorbed_by_an_opaque_piece_percent": 46, "daylight_through_a_10_nm_film_percent": 22, "width_of_hyperbolic_range_eV": 0.0, "absorption_of_a_small_sphere_in_water_um2_per_um3": {"400 to 700 nm": 14, "700 to 1350 nm": 5.6}, "mean_interband_ε2_from_800_to_2500_nm": 34}, "ground_state": {"method": "r²SCAN", "program": "dft", "energy_above_hull_meV_per_atom": 0, "magnetic_order": "none"}, "notes_on_the_results": {"notes": ["The free electrons' plasma energy is 2.45 eV (2.3 along a, 2.2 along b and 2.8 along c). The plasmon is given for light polarised along c, where the crystal conducts best. That polarisation's ε₁ first rises through zero at 0.31 eV, but with an ε₂ of 59 that is too damped to count as a plasmon. The lowest zero that is sharp, or has little loss, is the plasmon at 11.23 eV.", "Up to 8 eV, the mean ε₂ of the transitions between bands has a local peak of 57 at 0.6 eV. For light polarised along c, the ε₂ of the transitions between bands is already over 1 at 0.3 eV, the lowest energy that is looked at, so no onset is given. A clear window, in which it stays under 1 just above the plasmon, is looked for only where the plasmon lies under 5 eV.", "At 633 nm, depending on the polarisation, it reflects 50% along a, 52% along b and 52% along c, a contrast of 3 points by the unrounded values.", "The absorption of a small sphere of it in water has no strong, clear peak between 0.5 and 5 eV, but rises to 115 μm² per μm³ by 5 eV. The sphere's plasmon needs ε₁ near −3.5 and a small ε₂.", "From 0.62 eV to 1.35 eV, ε₁ is negative for one polarisation and positive for another, and that is the widest of several such stretches. But to count as hyperbolic it has to be larger in size than ε₂ in both, and no such range is 0.05 eV wide. Within that stretch it comes nearest at 0.84 eV, where ε is 14 + 44i along a, 24 + 31i along b and −26 + 41i along c."]}, "run_times": {"this_property": ["r²SCAN single point with independent-particle optics (4 atoms, 480 k-points, 58 empty bands, k·p interpolation between the k-points): 21 min on 4 vCPUs (Intel Xeon)."]}}